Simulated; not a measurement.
{"formula": "Fe2Pt9Ag", "space_group": "P4/mmm", "property": "electric field gradients and quadrupole couplings", "method": {"name": "r²SCAN", "program": "dft", "known_error": "These runs use the DFT code's usual PAW data, as the ground state did."}, "notes": ["The gradients are for atoms at rest. Vzz is the tensor's principal value of largest size. A site's number counts its element's sites in the structure's order.", "Spin–orbit coupling is left out, which can move the gradients at and beside Pt. In our tests it moved some heavy elements' by next to nothing, and Bi's in Bi₂Se₃ by over half.", "The gradients are those of the magnetic state, whose order, uneven filling of the orbitals or slight distortion can give a site a gradient or an asymmetry that the structure's symmetry forbids. Where it makes a site's atoms differ, the largest is given.", "The remaining notes are on the crystal's structure and ground state.", "r²SCAN puts the magnetic metals Cr, Fe and Co too low in energy beside many of their compounds, so one that has been made can seem unstable, most of all where that element is among its competing phases.", "r²SCAN can give a metal moments that are too large, or that the real one lacks, and can choose the wrong order."], "caution": "Some of these results are doubtful; see the notes after them.", "structure": {"cell": {"a": 3.918, "c": 11.723}, "sites": [["Fe", "2g", 0, 0, 0.3314], ["Pt", "1c", 0.5, 0.5, 0], ["Pt", "2e", 0, 0.5, 0.5], ["Pt", "2h", 0.5, 0.5, 0.3375], ["Pt", "4i", 0, 0.5, 0.1756], ["Ag", "1a", 0, 0, 0]], "relaxed_in": "r²SCAN", "starting_structure": "a calculated one from the Alexandria database"}, "values": {"sites": {"Fe": {"Vzz_1e21_V_per_m2": -0.13, "asymmetry": 0.0}, "Pt1": {"Vzz_1e21_V_per_m2": -0.58, "asymmetry": 0.0, "Vzz_axis": "along c"}, "Pt2": {"Vzz_1e21_V_per_m2": -6.03, "asymmetry": 0.08, "Vzz_axis": "at right angles to c"}, "Pt3": {"Vzz_1e21_V_per_m2": -6.09, "asymmetry": 0.0, "Vzz_axis": "along c"}, "Pt4": {"Vzz_1e21_V_per_m2": -4.92, "asymmetry": 0.34, "Vzz_axis": "at right angles to c"}, "Ag": {"Vzz_1e21_V_per_m2": 1.52, "asymmetry": 0.0}}}, "ground_state": {"method": "r²SCAN", "program": "dft", "energy_above_hull_meV_per_atom": 20, "magnetic_order": "ferromagnetic"}, "notes_on_the_results": {"notes": ["By Löwdin's projections in the DFT code, Pt2's d orbitals hold 9.00 electrons, and dxy + dx²−y² − (dxz + dyz)/2 − dz² is +0.08, with z along the axis of Vzz; Pt3's d orbitals hold 8.99 electrons, and dxy + dx²−y² − (dxz + dyz)/2 − dz² is +0.07, with z along the axis of Vzz; Pt4's d orbitals hold 9.01 electrons, and dxy + dx²−y² − (dxz + dyz)/2 − dz² is +0.07, with z along the axis of Vzz. These counts move charge from anions to cations, so they compare only between sites with like neighbours, and to about 0.03 electron. A positive imbalance makes Vzz more positive, but uneven p orbitals, which aren't counted, often outweigh it.", "The gradient at Pt1, Pt2, Pt3 and Pt4 is what is left of large parts that cancel.", "At Fe and Ag, a coarser mesh of k-points may change the gradient by up to a quarter, or by 0.04 × 10²¹ V/m² where it is small.", "We haven't compared a gradient at Pt1, Pt2, Pt3 and Pt4 with measurement, so the known error doesn't cover it."]}, "run_times": {"this_property": ["r²SCAN single point with electric field gradients (12 atoms, 1,024 k-points, spin-polarised): 1.8 min on 16 vCPUs (Intel Xeon).", "r²SCAN single point with electric field gradients on a coarser k-mesh as a check (12 atoms, 486 k-points, spin-polarised): 2.9 min on 4 vCPUs (Intel Xeon).", "r²SCAN single point (12 atoms, 648 k-points, spin-polarised): 37 s on 16 vCPUs (AMD EPYC).", "Together these used 50 vCPU-minutes."]}}